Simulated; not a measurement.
{"formula": "Sc6NiIr5", "space_group": "Cmmm", "property": "relaxed structure and formation energy", "method": {"name": "r²SCAN", "program": "our DFT code", "known_error": "On magnetic metals in our tests, it missed measured formation enthalpies by 0.08 eV per atom and volumes by 2% on average. Its competing phases and elements may have used any of our builds. Put on one zero, their energies agreed within 0.13 meV per atom in nine of ten, but about one magnetic run in fifty ended in another state."}, "notes": ["A learned potential took the relaxation's first steps, and DFT finished it. No distortion of lower symmetry was looked for, except any that an order of spins or orbitals brings, so the crystal may be unstable against one.", "The values with spin–orbit coupling rest on a further run, with no atom moved and the spins started along c. All the others leave it out. In our tests on six compounds, our DFT code and VASP differed by 0.01 eV per atom on average in the coupling's effect on the formation energy.", "The hull is built from a list of measured and predicted phases of these elements, in the same method. Most of those were relaxed by a learned potential and then loosely by DFT, which in a few left the potential's cell as it was.", "In our tests the cohesive energies of 22 transition metals missed by 0.4 eV per atom on average, and a compound carries its elements' errors in proportion.", "The states at the Fermi level are averaged over about 0.1 eV.", "A label such as Sc1 counts that element's sites, in the structure's order.", "The formation energy is relative to hcp Sc (ferromagnetic in r²SCAN, unlike the real metal; the moments lower that metal by about 40 meV per Sc atom), ferromagnetic fcc Ni and fcc Ir.", "Our list of phases has no other structure of this formula, so none was compared."], "caution": "Some of these results are doubtful; see the notes after them.", "structure": {"cell": {"a": 4.541, "b": 13.624, "c": 6.379}, "sites": [["Sc", "4k", 0, 0, 0.2471], ["Sc", "8n", 0, 0.3343, 0.248], ["Ni", "2b", 0.5, 0, 0], ["Ir", "2c", 0.5, 0, 0.5], ["Ir", "4i", 0, 0.1658, 0], ["Ir", "4j", 0, 0.1669, 0.5]], "relaxed_in": "r²SCAN", "before_relaxation": {"source": "a calculated one from the Alexandria database", "space_group": "Cmmm", "cell": {"a": 4.586, "b": 13.751, "c": 6.376}, "sites": [["Sc", "4k", 0, 0, 0.2472], ["Sc", "8n", 0, 0.3345, 0.2481], ["Ni", "2b", 0.5, 0, 0], ["Ir", "2c", 0.5, 0, 0.5], ["Ir", "4i", 0, 0.166, 0], ["Ir", "4j", 0, 0.1669, 0.5]]}}, "values": {"formation_energy_eV_per_atom": -1.019, "energy_above_hull_meV_per_atom": 4, "cohesive_energy_eV_per_atom": 6.39, "band_gap_eV": 0.0, "states_at_fermi_level_per_eV_per_atom": 0.31, "unenhanced_sommerfeld_coefficient_mJ_per_K2_per_mol_of_atoms": 0.74, "density_g_per_cm3": 10.85, "volume_Å3_per_atom": 16.44, "magnetic_order": "antiferromagnetic", "kind_of_order_is_decided_in_this_method": false, "net_moment_μB_per_formula_unit": 0.0, "formation_energy_with_spin_orbit_eV_per_atom": -1.003, "band_gap_with_spin_orbit_eV": 0.0, "states_at_fermi_level_with_spin_orbit_per_eV_per_atom": 0.29, "dimensions_of_bonding": 3, "is_polar": false, "nearest_neighbours_Å": {"Sc–Ir": 2.75, "Sc–Ni": 2.76}, "neighbours": {"Sc1": "6 Ir (2 at 2.75 and 4 at 2.79 Å), 2 Ni at 2.76 Å and 6 Sc (1 at 3.15, 4 at 3.20 and 1 at 3.23 Å)", "Sc2": "1 Ni at 2.76 Å, 7 Ir (3 at 2.77, 2 at 2.78 and 2 at 2.79 Å) and 6 Sc at 3.16 to 3.23 Å", "Ni": "8 Sc at 2.76 Å and 6 Ir (2 at 3.19 and 4 at 3.20 Å)", "Ir1": "8 Sc (4 at 2.77 and 4 at 2.79 Å), 2 Ni at 3.19 Å and 4 Ir at 3.21 Å", "Ir2": "8 Sc (2 at 2.75, 4 at 2.77 and 2 at 2.79 Å), 4 Ir (2 at 3.19 and 2 at 3.23 Å) and 2 Ni at 3.20 Å", "Ir3": "8 Sc (4 at 2.78 and 4 at 2.79 Å) and 6 Ir (2 at 3.19 and 4 at 3.21 Å)"}, "lowest_mixture_of_other_formulas": [{"formula": "ScIr", "space_group": "Pm-3m", "share_of_atoms": 0.667, "formation_energy_eV_per_atom": -1.122, "structure_is_from": "the Materials Project"}, {"formula": "Sc2NiIr", "space_group": "Fm-3m", "share_of_atoms": 0.333, "formation_energy_eV_per_atom": -0.826, "structure_is_from": "the Materials Project"}], "energy_above_that_mixture_meV_per_atom": 4}, "notes_on_the_results": {"notes": ["The relaxed crystal is itself among the listed phases, one from Alexandria.", "The magnetic order is undecided, since the lowest states are too close to rank with confidence. Only some starts reach its moments, and DFT often gives such a metal moments that the real one lacks, so this one's may not be real."]}, "run_times": {"relaxation_and_ground_state": ["The learned potential PET-OMat, first guess at the structure, which DFT may not use (12 atoms): 12 s on 4 vCPUs (AMD EPYC).", "Our DFT code, r²SCAN single point, 7 runs (12 atoms): from 17 s (160 k-points, light settings) to 45 s (160 k-points, spin-polarised, light settings) on 4 vCPUs (Intel Xeon), summing to 3.7 min.", "Our DFT code, r²SCAN single point, 6 runs (24 atoms, spin-polarised): from 10 s (80 k-points, light settings) to 44 s (96 k-points, light settings) on 16 vCPUs, summing to 2.2 min.", "Our DFT code, r²SCAN relaxation, 3 runs: from 10 s (12 atoms, 432 k-points, 4 steps) to 2.0 min (24 atoms, 216 k-points, spin-polarised, 5 steps) on 16 vCPUs, summing to 2.5 min.", "Our DFT code, r²SCAN single point with band energies (24 atoms, 216 k-points, bands at 138 k-points, spin-polarised): 2.5 min on 16 vCPUs (Intel Xeon).", "Our DFT code, r²SCAN single point with density of states (24 atoms, 64 k-points, 512-point k-mesh for the density of states, spin-polarised): 43 s on 16 vCPUs (Intel Xeon).", "Our DFT code, r²SCAN+SOC single point with density of states (24 atoms, 64 k-points, 512-point k-mesh for the density of states): 1.9 min on 16 vCPUs (AMD EPYC).", "Together these used 2.8 vCPU-hours."]}}